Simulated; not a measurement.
{"formula": "Ba3TiTa4O15", "space_group": "P4/mbm", "property": "effective masses", "method": {"name": "r²SCAN without spin–orbit coupling or phonons, as the bare bands' conductivity masses, averaged over each edge's carriers at 300 K", "program": "The DFT code and BoltzTraP2 26.3.1", "known_error": "We have no test on bands as narrow as its holes', whose masses depend strongly on the functional, and whose real carriers often hop as small polarons, while in our tests the electrons' masses of 12 semiconductors were 8% off HSE06's."}, "notes": ["A carrier's mass is the harmonic mean over directions.", "The distance to the next band is the least at one k-point, among the states within 0.1 eV of the edge.", "Values are capped at 50 mₑ. A heavier mass is only rough, and the interpolation's noise can make it far too light.", "Coordinates of k are in the reciprocal axes of the conventional cell.", "The remaining notes are on the crystal's structure and ground state.", "The gap in r²SCAN is typically 20 to 30% too narrow, by our tests."], "values": {"electron_mass_mₑ": 0.89, "electron_masses_by_direction_mₑ": {"in the ab plane": 1.7, "along c": 0.45}, "electron_density_of_states_mass_mₑ": 3.0, "effective_density_of_conduction_states_at_300_K_per_cm3": 1.3e+20, "conduction_bottom_at": "near k = (0.44, 0, 0)", "distance_to_the_next_conduction_band_eV": 0.0, "hole_mass_mₑ": 5.6, "hole_masses_by_direction_mₑ": {"in the ab plane": "over 50", "along c": 1.9}, "hole_density_of_states_mass_mₑ": 8.7, "effective_density_of_valence_states_at_300_K_per_cm3": 6.5e+20, "valence_top_at": "Z", "distance_to_the_next_valence_band_eV": 0.0}, "structure": {"cell": {"a": 12.592, "c": 3.952}, "sites": [["Ba", "2a", 0, 0, 0], ["Ba", "4g", 0.1638, 0.6638, 0], ["Ti", "2c", 0, 0.5, 0.5], ["Ta", "8j", 0.0742, 0.2166, 0.5], ["O", "2d", 0, 0.5, 0], ["O", "4h", 0.2813, 0.7813, 0.5], ["O", "8i", 0.0793, 0.2063, 0], ["O", "8j", 0.0056, 0.6554, 0.5], ["O", "8j", 0.0669, 0.8584, 0.5]], "relaxed_in": "r²SCAN", "starting_structure": "a calculated one from the Materials Project"}, "ground_state": {"method": "r²SCAN", "program": "dft", "energy_above_hull_meV_per_atom": 9, "magnetic_order": "none"}, "notes_on_the_results": {"notes": ["The conduction band comes within 0.02 eV of its bottom at a point near k = (0.28, 0.22, 0) too.", "Holes, whose edge lies at Z: 360 mₑ in the ab plane and 1.88 along c, with a harmonic mean of 5.57. Their density-of-states mass, with all bands and valleys, is 8.72 mₑ. Two bands meet at the edge, to within 5 meV."]}, "run_times": {"this_property": ["r²SCAN single point with band energies, 6 runs (46 atoms, 16 k-points): from 24 s (bands at 21 k-points) to 2.0 min (bands at 320 k-points) on 16 vCPUs (Intel Xeon), summing to 7.7 min.", "r²SCAN single point with band energies (46 atoms, 16 k-points, bands at 1 k-point): 36 s on 4 vCPUs (Intel Xeon).", "BoltzTraP2, band interpolation and Boltzmann transport (46 atoms, 13 bands, 239 irreducible k-points): 6 s on 4 vCPUs (AMD EPYC).", "Together these used 2.1 vCPU-hours."]}}